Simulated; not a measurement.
{"formula": "AgAu4Zn3", "space_group": "I4/mmm", "property": "orbital make-up of the electronic states", "method": {"name": "r²SCAN, with Löwdin's projections of the states", "program": "our DFT code", "known_error": "In our tests on 61 crystals, our DFT code and VASP agreed within 0.05 eV on a centre and 1 point on a share nine times in ten, but another choice of orbitals often changes a share by 10 to 60% of itself, and typically moves a centre by 0.1 eV, or by 0.3 for an early metal's d and 0.7 for a metal's p."}, "notes": ["Our DFT code projects the states on free atoms' orbitals, made orthogonal by Löwdin's method, and our own script averages over energy, so counts and shares are approximate.", "A shell's centre is the mean energy of the middle 80% of its filled states, over all its element's atoms, and its marks are the means around their 10% and 90% points. Its count includes its share of the bonds, so a formally empty shell has one too.", "In our tests against measurement (in arXiv:1505.05245 and arXiv:2007.11150), r²SCAN put the d states of Zn and Cd 1.6 to 3.2 eV too high.", "Energies are from the Fermi level, and states are counted down to −12 eV, or −17 for Zn 3d. A shell may have gaps between its marks, so its centre is a mean and needn't be a level. Weight in a distant band can pull a mark far out, and the centre too.", "Densities of states are of both spins, and are converged to about 5%, except beside narrow peaks and in dips. Those at the Fermi level are averaged over about 0.1 eV, so beside a steep edge they take in its tail.", "These states are calculated without spin–orbit coupling, which would split Au 5d."], "caution": "Some of these results are doubtful; see the notes after them.", "values": {"filled_shells": {"Ag 4d": {"electrons_per_atom": 9.9, "centre_eV": -4.93, "lower_mark_eV": -6.4, "upper_mark_eV": -3.4}, "Au 5d": {"electrons_per_atom": 9.8, "centre_eV": -4.92, "lower_mark_eV": -6.9, "upper_mark_eV": -3.4}, "Zn 3d": {"electrons_per_atom": 10.0, "centre_eV": -7.82, "lower_mark_eV": -8.2, "upper_mark_eV": -6.8}}, "states_at_the_fermi_level_per_eV_per_atom": 0.23, "mean_states_per_eV_per_atom_in_ranges_from_the_fermi_level": {"−1.5 to 0 eV": 0.28, "−0.3 to 0 eV": 0.25, "0 to 0.3 eV": 0.21, "0 to 1.5 eV": 0.23}, "shares_at_the_fermi_level_percent": {"Au 5d": 13, "Ag 4d": 2, "Zn 3d": 1, "the rest": 84}, "states_at_the_fermi_level_per_eV_per_atom_of_its_element": {"Ag 4d": 0.035, "Au 5d": 0.059, "Zn 3d": 0.004}}, "structure": {"cell": {"a": 4.212, "c": 14.52}, "sites": [["Ag", "2a", 0, 0, 0], ["Au", "8g", 0, 0.5, 0.1317], ["Zn", "2b", 0, 0, 0.5], ["Zn", "4e", 0, 0, 0.2482]], "relaxed_in": "r²SCAN", "starting_structure": "a calculated one from the Alexandria database"}, "ground_state": {"method": "r²SCAN", "program": "our DFT code", "energy_above_hull_meV_per_atom": 16, "magnetic_order": "none"}, "notes_on_the_results": {"notes": ["Within 1.5 eV of the Fermi level the density of states, per eV and atom and averaged over about 0.1 eV, is highest (0.31) at −1.10 eV. Within 1.5 eV of the Fermi level it is lowest (0.21) at +0.20 eV.", "The rest of the states lies in shells that aren't named, such as most elements' outer s, or in no orbital, as between the atoms. At the Fermi level it is so large that the named shells are a poor description. Most metals' empty p shells aren't projected on, so their neighbours' counts and shares take in part of that weight."]}, "run_times": {"this_property": ["Our DFT code, r²SCAN single point with density of states (8 atoms, 9×9×9 k-mesh, 16×16×16 k-mesh for the density of states): 17 s on 16 vCPUs (AMD EPYC)."]}}